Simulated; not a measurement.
{"what": "The passage of one Mo atom through monolayer 1H-MoS₂ with O in place of both S atoms of one column.", "series": ["Metals through monolayer 1H-MoS₂ with O in place of both S atoms of one column (the metal changes)", "Mo through openings in monolayer 1H-MoS₂ (the opening changes)"], "method": "Plane-wave PAW DFT in our DFT code, with a smooth cutoff about 540 eV, Gaussian smearing of 0.01 eV, a dipole correction and a search for lower electronic states at each minimum and top. Structures, and every value that names no other method, are from r²SCAN+rVV10 on Γ alone, at its own lattice constant. The values of HSE06+rVV10, rev-vdW-DF2, RPBE are single points at those structures, and not their own minima or saddles. HSE06's rVV10 has our DFT code's own fitted damping. RPBE has no dispersion. Each value under energies includes the change that r²SCAN+rVV10 gave on a Γ-centred 3×3 k-mesh. The periodic cell is neutral, with one guest, and the sheet free-standing, with no substrate, metal film or field. Energies are static, with no zero-point or thermal terms, and with collinear spin and no spin–orbit coupling.", "search": "The learned potential PET-MAD-S 1.6 proposed the structures: it dropped the atom on up to ten spots of each face (or of one, where they're alike) and put it at 16 random places in the sheet, all within 2.4 Å of the defect's middle, and relaxed 9 ways through, of which 2 had their minima relaxed in DFT. The minima and tops given here were then relaxed in r²SCAN+rVV10, with every atom free and the cell fixed, the tops by a climbing elastic band. The atom was also dropped into the widest channel in r²SCAN+rVV10 itself. The path is the lowest over all those hops, which may be joined through copies by symmetry. Hops that looked far lower than the highest weren't climbed. No path was tried on which the atom stays behind in place of one of the sheet's, so a lower route may exist.", "lab_check": "The barriers are unchecked, as we found no measured one for a metal's passage through a known opening. Against related measurements, mostly on supported sheets or bulk crystals, r²SCAN+rVV10 missed two of our marks. Taking a top under the free atom's energy plus 0.3 eV as passable, it gave 4 of 5 reported outcomes (3 of them inferred with DFT's help), but not the only one that was blocked, Au at bilayer silica. For K on graphene it gave a binding 46% (0.46 eV) stronger, and a height just over 7% lower, than those on graphite, against marks of 25% and 7%. It met our marks on 6 bond lengths in graphene's holes (1.2% off on average; 4 are EXAFS fits of N-doped carbon powders) and on adatoms' sites and magnetism (5 of 6 right, but not Co's site).", "known_errors": "The search can miss a lower path or minimum. A second one, with other random starts and twice the effort, moved 5 of 58 random cases' barriers by over 0.1 eV: one down by 0.4 eV (53%), and four up by 8 to 14%. Another learned potential led DFT to a barrier over 0.1 eV lower in 2 of 27 (by 4 to 5%), and to such a deeper minimum in 1 of 28 (by 7% of its binding). Cells about twice as large moved 10 barriers by 0.05 eV on average (1.5% of their mean, but 45% of the smallest), and their binding energies by up to 7%, though the cases that depend most on the k-mesh weren't among them. In 4 cases VASP, on the same structures, differed by up to 0.02 eV in the barrier (at most 8%) and up to 0.13 eV in the binding energy (29% of that one).", "definitions": "A minimum counts if the guest has pulled none of the sheet's atoms from its place and lies within 3.2 Å of the defect's axis, or else only where no other was found. A landing is the lowest such one that an atom dropped from that side relaxed into, which can lie within the sheet, or at which the proposed paths stopped at over 2.1 Å from the middle on that side, if the way from there has the same top. A barrier is the path's top over that landing, so it leaves out the energy to get away again afterwards. The binding energy is the free atom's and the empty sheet's, less that of the deepest minimum that counts, which needn't lie on the path. A height is over the sheet's middle plane, as that lies about the atom. The solid metal is bcc Mo.", "empty_sheet": {"cell": "Mo27S52O2", "unstrained_lattice_constant_A": 3.172, "faces_are_alike": true, "widest_straight_channel_radius_to_the_nuclei_A": 1.77, "cell_moment_muB": {"r²SCAN+rVV10": 0.0, "HSE06+rVV10": 0.0, "rev-vdW-DF2": 0.0, "RPBE": 0.0}, "highest_filled_and_lowest_empty_level_from_the_upper_vacuum_eV": {"r²SCAN+rVV10": [-6.11, -4.48], "HSE06+rVV10": [-6.43, -4.36]}, "about": "This is the lowest form that was found from starts near the plain cut. One whose atoms have hopped to other sites could be lower.", "largest_move_as_the_opening_relaxed_A": 0.16}, "free_atom_moment_muB": {"r²SCAN+rVV10": 6.0, "HSE06+rVV10": 6.0, "rev-vdW-DF2": 6.0, "RPBE": 6.0}, "outcome": "A trap lies on the path, out of which the atom has to climb about 3.7 eV in r²SCAN+rVV10, more than the barrier from above. In r²SCAN+rVV10 the cell's moment is 4 μB at the upper landing and 0 at the top, so the barrier assumes that the spin changes freely on the way.", "energies": {"barrier_from_above_eV": {"r²SCAN+rVV10": 2.35, "HSE06+rVV10": 2.12, "rev-vdW-DF2": 1.81, "RPBE": 2.29}, "binding_energy_eV": {"r²SCAN+rVV10": 2.9, "HSE06+rVV10": 3.01, "rev-vdW-DF2": 3.63, "RPBE": 2.38}, "top_over_the_free_atom_eV": {"r²SCAN+rVV10": 0.85, "HSE06+rVV10": 0.48, "rev-vdW-DF2": -0.13, "RPBE": 1.32}, "top_over_the_deepest_minimum_eV": {"r²SCAN+rVV10": 3.75, "HSE06+rVV10": 3.49, "rev-vdW-DF2": 3.5, "RPBE": 3.7}, "deepest_minimum_over_the_solid_metal_eV": {"r²SCAN+rVV10": 3.1}, "top_over_the_solid_metal_eV": {"r²SCAN+rVV10": 6.84}, "deepest_minimum_over_an_adatom_on_the_perfect_sheet_eV": {"r²SCAN+rVV10": -1.72, "HSE06+rVV10": -1.8, "rev-vdW-DF2": -1.92, "RPBE": -1.56}, "top_over_an_adatom_on_the_perfect_sheet_eV": {"r²SCAN+rVV10": 2.03, "HSE06+rVV10": 1.69, "rev-vdW-DF2": 1.58, "RPBE": 2.14}}, "landing_from_above": {"nearest_neighbours_A": {"O": [1.92], "S": [2.48, 2.49], "Mo": [2.7]}, "guest_hirshfeld_moment_muB": 3.0, "guest_bader_charge_e": 1.07, "sheet_bonds_opened": ["Mo–O from 2.06 to 2.95 Å"], "largest_move_of_a_sheet_atom_A": 0.69, "cell_moment_muB": {"r²SCAN+rVV10": 4.0, "HSE06+rVV10": 4.0, "rev-vdW-DF2": 4.0, "RPBE": 4.0}, "highest_filled_and_lowest_empty_level_from_the_upper_vacuum_eV": {"r²SCAN+rVV10": [-4.88, -4.16], "HSE06+rVV10": [-5.22, -4.02]}}, "top_of_the_path": {"nearest_neighbours_A": {"O": [2.01, 2.02], "Mo": [2.19, 2.46, 2.65, 3.03], "S": [2.57, 2.58, 2.74]}, "guest_hirshfeld_moment_muB": 0.0, "guest_bader_charge_e": 1.16, "sheet_bonds_opened": ["Mo–O from 2.06 to 3.53 Å", "Mo–O from 2.06 to 3.56 Å"], "largest_move_of_a_sheet_atom_A": 1.24, "cell_moment_muB": {"r²SCAN+rVV10": 0.0, "HSE06+rVV10": 0.0, "rev-vdW-DF2": 0.0, "RPBE": 0.0}, "highest_filled_and_lowest_empty_level_from_the_upper_vacuum_eV": {"r²SCAN+rVV10": [-5.81, -5.45], "HSE06+rVV10": [-6.18, -5.41]}, "energy_of_bending_the_sheet_alone_eV": 7.58}, "structures": {"about": "Cartesian positions in Å, from r²SCAN+rVV10, of the guest and of 24 of the sheet's atoms about its way.", "cell": [[14.276, 8.242, 0.0], [-14.276, 8.242, 0.0], [0.0, 0.0, 17.0]], "empty": ["Mo 3.14 -1.81 0.00", "Mo 1.46 0.84 0.00", "S 3.10 0.01 1.55", "S 3.10 0.01 -1.55", "Mo 4.72 0.92 0.00", "Mo -1.46 0.84 0.00", "O 0.00 0.00 1.17", "O 0.00 0.00 -1.17", "Mo -3.16 3.63 0.00", "S -1.56 2.68 1.55", "S -1.56 2.68 -1.55", "Mo 0.00 3.63 0.00", "S 1.56 2.68 1.55", "S 1.56 2.68 -1.55", "S 0.00 5.47 1.56", "Mo 3.16 3.63 0.00", "Mo -3.14 -1.81 0.00", "S -1.54 -2.69 1.55", "S -1.54 -2.69 -1.55", "Mo 0.00 -1.69 0.00", "S 1.54 -2.69 1.55", "S 1.54 -2.69 -1.55", "S -3.10 0.01 1.55", "S -3.10 0.01 -1.55"], "landing_from_above": ["Mo 0.94 0.57 2.52", "Mo 3.16 -1.82 0.03", "Mo 1.63 0.95 -0.07", "S 3.18 0.04 1.55", "S 3.17 -0.04 -1.60", "Mo 4.78 0.92 -0.05", "Mo -1.53 0.82 0.12", "O -0.49 -0.29 1.57", "O 0.03 0.02 -0.93", "Mo -3.15 3.63 0.03", "S -1.56 2.69 1.62", "S -1.55 2.64 -1.48", "Mo 0.01 3.64 0.03", "S 1.63 2.74 1.55", "S 1.56 2.77 -1.60", "S 0.02 5.50 1.56", "Mo 3.19 3.68 -0.05", "Mo -3.17 -1.83 0.01", "S -1.62 -2.79 1.58", "S -1.53 -2.68 -1.52", "Mo -0.05 -1.74 0.11", "S 1.55 -2.70 1.62", "S 1.51 -2.67 -1.49", "S -3.22 -0.01 1.58", "S -3.09 0.02 -1.52"], "top_of_the_path": ["Mo 0.42 1.26 -0.19", "Mo 3.27 -1.82 -0.05", "Mo 2.62 1.24 -0.20", "S 3.45 -0.08 1.55", "S 3.56 -0.20 -1.77", "Mo 5.11 0.70 -0.03", "Mo -1.96 0.65 -0.03", "O -0.40 -0.07 1.10", "O -0.48 -0.15 -1.30", "Mo -3.17 3.60 0.00", "S -1.57 2.61 1.48", "S -1.55 2.62 -1.51", "Mo 0.01 3.86 -0.01", "S 1.57 2.81 1.51", "S 1.57 3.01 -1.70", "S -0.01 5.59 1.62", "Mo 3.13 3.88 0.01", "Mo -3.31 -1.88 0.00", "S -1.63 -2.70 1.54", "S -1.67 -2.75 -1.57", "Mo -0.18 -1.70 -0.05", "S 1.51 -2.54 1.49", "S 1.51 -2.60 -1.56", "S -3.38 -0.11 1.64", "S -3.43 -0.12 -1.66"]}, "run_times": ["relaxation with r²SCAN+rVV10 in our DFT code (3 atoms): 6 s on 8 vCPUs (AMD EPYC).", "starting structures, relaxed by the learned potential PET-MAD-S 1.6 (81 atoms): 46 s on 4 vCPUs (AMD EPYC).", "r²SCAN+rVV10 relaxations in our DFT code, with searches for lower electronic states, 16 runs (81 to 82 atoms): 117 to 975 s each on 16 vCPUs (AMD EPYC).", "a search for resting places and paths, by the learned potential PET-MAD-S 1.6 (82 atoms): 2,543 s on 8 vCPUs (AMD EPYC).", "r²SCAN+rVV10 climbing elastic band in our DFT code, with a search for lower electronic states at its top, 5 runs (82 atoms): 585 to 1,693 s each on 16 vCPUs (AMD EPYC).", "single points in our DFT code, with searches for lower electronic states, by r²SCAN+rVV10, rev-vdW-DF2, RPBE, 5 runs (1 to 82 atoms): 38 to 1,062 s each on 16 vCPUs (AMD EPYC).", "HSE06+rVV10 single point in our DFT code, started from r²SCAN+rVV10's, with searches for lower electronic states, 4 runs (1 to 82 atoms): 14 to 51 s each on one H200.", "HSE06+rVV10 single point in our DFT code, started from r²SCAN+rVV10's, with searches for lower electronic states (82 atoms): 114 s on one H100.", "single points in our DFT code, with searches for lower electronic states, by r²SCAN+rVV10 (81 atoms): 670 s on 16 vCPUs (AMD EPYC).", "r²SCAN+rVV10 relaxation of the solid metal in our DFT code (1 atoms): 10 s on 8 vCPUs (AMD EPYC)."]}